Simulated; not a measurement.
{"conductor": "Al3Lu (L12)", "fault": "a fault with a vector of about [0.25 -0.5 0.25], which began as the Al-rich antiphase boundary on (1 0 1), with the vector 1/2[1 -1 0]", "series": ["Planar faults in Al3Lu (L12)"], "method_of_the_energies": "Plane-wave PAW DFT in our DFT code, at 0 K, without vibrations or spin–orbit coupling. The periodic cell has 60 atoms, and two faults about 22 Å apart, which an inversion makes alike. r²SCAN relaxed its atoms (to 0.015 eV/Å, on a coarser mesh, and without the program's test for saddles) and its third vector. The energies are single points on a mesh of 496 k-points in the whole zone, in 2 layers along the normal, with a Gaussian smearing of 0.15 eV extrapolated to none, and with the search for lower electronic states on. Those in PBEsol and RPBE are on r²SCAN's structures, scaled evenly to each method's own bulk volume. The plane waves fade out smoothly around 450 eV in r²SCAN, 450 eV in PBEsol and 450 eV in RPBE. The fault's energy is the excess over the perfect crystal, on the same k-points in the plane, so that much of their error cancels. This fault is off the crystal's composition, so its energy depends on the chemical potential of Al. It's given at that of elemental Al, the highest possible, at which the compound needn't be stable. It rises by 1.31 J/m² for each eV by which that potential is lower.", "method_of_the_resistance": "Landauer transmission at zero bias between two semi-infinite perfect crystals, from plane-wave PAW DFT in our DFT code, in r²SCAN, PBEsol and LAK (the meta-GGA of Lebeda, Aschebrock and Kümmel), all on one structure. The junction's potential comes from a slab of 72 atoms, with about 15 Å or more of each crystal, k-points that span 38 Å or more, a Gaussian smearing of 0.1 eV and no search for lower electronic states. The program then solved that slab again with Fermi–Dirac occupations at 300 K, on k-points that it chose for an error of 2% in the resistance (416 inequivalent ones in r²SCAN, where the table of runs counts the first run's). Each crystal's potential comes from a bulk run of its own. The plane waves fade out smoothly around 300 eV in r²SCAN, 300 eV in PBEsol and 570 eV in LAK. The conductance per area, G, is averaged over the electrons' energies at 300 K, with the atoms at rest, and is summed over 1,740 inequivalent k-points in r²SCAN, which the program refined. With G₁ and G₂ the perfect crystals' ballistic conductances, the specific resistance is 1/G − (1/G₁ + 1/G₂)/2, a formula that takes the arriving electrons' directions to be randomised. 1 fΩ m² is 10⁻¹⁵ Ω m². The junction is one fault of the periodic cell, cut midway to the next on each side, and not relaxed again.", "structure_found_by": "The crystal above a plane was moved by the vector, which has a part along the normal, so that atomic layers are missing or doubled there. The plane's place was chosen to leave it Al-rich. r²SCAN relaxed that from a shaken start, in its smallest repeat. So it's the sharp fault, with no search for a wider or rebuilt one.", "tests": "For four faults in Cu, Ru and NiAl, a cell about 1.5 times as long, on finer meshes, changed the energy by under 1% and the resistance by under 3%. On 15 ordered grain boundaries in 11 conductors, 25 Å of each crystal in the slab changed the resistance by at most 0.5%. As a second code, SIESTA with TBtrans repeated 21 of our smaller general boundaries and faults in PBEsol, on the same structures and by the same formula. Of those, 9 had guests, and all were drawn at random. Our DFT code's whole resistance differed from SIESTA's by a median 0.9%, and by at most 19%.", "lab_check": "We found no usable measurement of the resistance of a boundary or fault in such a compound. On elemental metals' clean boundaries this method missed its lab check, as in earlier studies, since real polycrystals resisted up to several times as much. These energies haven't been compared with measurements.", "geometry": {"r²SCAN_lattice_constants_A": [4.16, 4.16, 4.16], "further_slide_as_it_relaxed_A": 1.5, "Al_atoms_beyond_the_formula's_per_nm2": 8.2}, "doubts": ["Some of these results are doubtful; see the notes after them."], "energy_at_the_chemical_potential_of_elemental_Al_J_m2": {"r²SCAN": 0.366, "PBEsol": 0.332, "RPBE": 0.253}, "resistance": {"r²SCAN": {"specific_resistance_fOhm_m2": 0.778, "conductance_per_fOhm_m2": 0.3947, "perfect_crystal's_ballistic_conductance_per_fOhm_m2": 0.57, "percent_of_channels_reflected": 30.7, "program's_estimate_of_the_k_sum's_error_in_the_conductance_percent": 1.0}, "PBEsol": {"specific_resistance_fOhm_m2": 0.805, "conductance_per_fOhm_m2": 0.4049, "perfect_crystal's_ballistic_conductance_per_fOhm_m2": 0.601, "percent_of_channels_reflected": 32.6, "program's_estimate_of_the_k_sum's_error_in_the_conductance_percent": 1.2}, "LAK": {"specific_resistance_fOhm_m2": 0.76, "conductance_per_fOhm_m2": 0.3961, "perfect_crystal's_ballistic_conductance_per_fOhm_m2": 0.567, "percent_of_channels_reflected": 30.1, "program's_estimate_of_the_k_sum's_error_in_the_conductance_percent": 1.0}}, "its_range_across_methods_as_percent_of_their_mean": 5.8, "resistivity_that_one_such_fault_across_a_line_every_10_nm_would_add_uOhm_cm": {"r²SCAN": 7.78, "PBEsol": 8.05, "LAK": 7.6}, "copper_by_the_same_methods": {"of": "the mean of six asymmetric high-angle grain boundaries", "specific_resistance_fOhm_m2": {"r²SCAN": 0.185, "PBEsol": 0.184, "LAK": 0.19}, "this_one's_over_that": {"r²SCAN": 4.2, "PBEsol": 4.4, "LAK": 4.0}}, "the_fault": {"about": "In r²SCAN, against the perfect crystal with as many atoms, so that the excess volume and the changes in pairs include the change of composition. An atom is disturbed if its dozen or so nearest neighbours lie, as a root mean square, over 0.29 Å from their places on either side, where one of the wrong element counts as missing.", "repeat's_area_A2": 24.5, "excess_volume_A3_per_A2": 0.02, "disturbed_atoms_per_nm2": 32.7, "thickness_of_their_layer_A": 4.3, "change_in_pairs_within_3.55_A_per_nm2": {"Al–Al": 16.3, "Al–Lu": -16.3, "Lu–Lu": 0.0}, "shortest_distances_A": {"Al–Al": {"here": 2.62, "in_the_bulk": 2.94}, "Al–Lu": {"here": 2.94, "in_the_bulk": 2.94}, "Lu–Lu": {"here": 4.16, "in_the_bulk": 4.16}}, "roomiest_hole's_distance_to_its_atoms_A": {"here": 2.08, "in_the_bulk": 2.08}}, "structure": {"repeat_in_the_plane_A": [[4.1599, 0.0, 0.0], [0.0, 5.883, 0.0]], "lower_crystal": {"fills_the_heights_below_A": -0.735, "vectors_A": [[-4.1599, 0.0, 0.0], [0.0, -5.883, 0.0], [0.0, 2.9415, 2.9415]], "atoms_A": [["Lu", 0.0, 2.941, -2.942], ["Al", -2.08, 1.471, -1.471], ["Al", -2.08, 4.412, -1.471], ["Al", 0.0, 2.941, 0.0]]}, "atoms_between_A": [["Al", 0.0, 2.942, 0.0], ["Lu", 0.0, 0.0, 0.0], ["Al", 2.08, 4.412, 1.472], ["Al", 2.08, 1.472, 1.472], ["Lu", 0.0, 2.942, 2.944], ["Al", 0.0, 0.0, 2.947], ["Al", 2.079, 1.477, 4.426], ["Al", 2.079, 4.407, 4.426], ["Lu", -0.001, 0.001, 5.891], ["Al", -0.001, 2.942, 5.906], ["Al", 2.078, 4.419, 7.374], ["Al", 2.079, 1.465, 7.375], ["Al", -0.002, 0.002, 8.883], ["Lu", -0.002, 2.943, 8.887], ["Al", 2.077, 1.371, 10.253], ["Al", 2.078, 4.514, 10.253], ["Al", -0.002, 1.579, 11.828], ["Al", -0.003, 4.318, 11.828], ["Lu", 2.077, 0.006, 13.194], ["Al", 2.076, 2.948, 13.198], ["Al", -0.004, 1.484, 14.706], ["Al", -0.004, 4.413, 14.706], ["Al", 2.075, 0.007, 16.175], ["Lu", 2.075, 2.949, 16.19], ["Al", -0.005, 1.473, 17.654], ["Al", -0.005, 4.425, 17.654], ["Al", 2.075, 2.949, 19.133], ["Lu", 2.075, 0.008, 19.137], ["Al", -0.005, 4.421, 20.609], ["Al", 4.155, 1.478, 20.609], ["Al", 2.075, 0.008, 22.081], ["Lu", 2.075, 2.95, 22.081]], "upper_crystal": {"fills_the_heights_above_A": 22.816, "vectors_A": [[-4.1599, 0.0, 0.0], [0.0, -5.883, 0.0], [0.0, 2.9415, 2.9415]], "atoms_A": [["Lu", 2.075, 0.008, 19.139], ["Al", -0.005, -1.463, 20.61], ["Al", -0.005, 1.479, 20.61], ["Al", 2.075, 0.008, 22.081]]}}, "notes_on_the_results": {"doubts": ["Its two sides slid by a further 1.5 Å, so its vector is now about [0.25 -0.5 0.25] in the conventional cell's three vectors, and its values aren't those of the ideal antiphase boundary."]}, "run_times": ["r²SCAN relaxation of the bulk, in our DFT code (4 atoms): 10 s on one H100.", "r²SCAN relaxation of the faulted cell, in our DFT code (60 atoms): 135 s on 16 vCPUs (AMD EPYC).", "r²SCAN single points of the grains' perfect crystals, in our DFT code, 2 runs (4 atoms): 15 to 156 s each on 16 vCPUs (Intel Xeon, Intel Xeon 6975P-C).", "r²SCAN single point of the bicrystal, in our DFT code (60 atoms): 39 s on one H100.", "PBEsol relaxation of the bulk, in our DFT code, 2 runs (1 to 4 atoms): 5 to 11 s each on 16 vCPUs (AMD EPYC, Intel Xeon).", "PBEsol single point of the bicrystal, in our DFT code (60 atoms): 31 s on one H100.", "PBEsol single points of the grains' perfect crystals, in our DFT code (4 atoms): 86 s on 16 vCPUs (Intel Xeon).", "RPBE relaxation of the bulk, in our DFT code, 2 runs (1 to 4 atoms): 6 to 8 s each on 16 vCPUs (AMD EPYC).", "RPBE single point of the bicrystal, in our DFT code (60 atoms): 29 s on one H100.", "RPBE single points of the grains' perfect crystals, in our DFT code (4 atoms): 111 s on 16 vCPUs (Intel Xeon).", "r²SCAN relaxation of the bulk, in our DFT code (1 atoms): 5 s on 16 vCPUs (AMD EPYC).", "r²SCAN single point of elemental Al, in our DFT code (1 atoms): 7 s on one H200.", "PBEsol single point of elemental Al, in our DFT code (1 atoms): 6 s on 16 vCPUs (AMD EPYC).", "RPBE single point of elemental Al, in our DFT code (1 atoms): 6 s on 16 vCPUs (AMD EPYC).", "r²SCAN transmission in our DFT code (72 atoms): 556 s on 32 vCPUs (AMD EPYC).", "PBEsol transmission in our DFT code (72 atoms): 2,012 s on 32 vCPUs (Intel Xeon).", "LAK transmission in our DFT code (72 atoms): 6,723 s on 32 vCPUs (AMD EPYC 9755)."]}